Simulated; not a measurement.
{"material": "amorphous Ge₄₀Se₆₀", "nominal_atomic_percent": {"Ge": 40.0, "Se": 60.0}, "how_its_cells_were_made": "A learned potential (a NEP) cooled 6 melts of about 100 atoms (starting temperature 1200 K) at 0.7 K/ps, under 0.3 GPa, and another, PET-MAD, annealed them. VASP, in r²SCAN+rVV10 without spin, then relaxed each glass's atoms and volume at 0 K. The melts were cooled under a load, which was chosen to bring six trial glasses near their measured densities. So fast a quench leaves more disorder than a real glass has, and the composition may really crystallise or unmix.", "cells": 6, "density": {"method": "The volume that VASP's r²SCAN+rVV10 gave after the learned potential's quench.", "known_error": "It was about 4% under the measured density in 32 chalcogenide glasses and films.", "g_per_cm3": 4.45}, "thermal_conductivity": {"method": "Calculated by the harmonic theory of Allen and Feldman, in r²SCAN+rVV10 without spin, by our plane-wave PAW DFT code. That relaxed each cell's atoms again at its volume, to 0.003 eV/Å, and found its force constants by perturbation theory, at 300 eV and Γ. They were interpolated to 4×4×4 wavevectors, with the long-ranged forces of the Born charges. A mode's diffusivity sums its couplings to the others by the heat flux, and we gave that sum's delta function a Gaussian's standard deviation of 0.41 meV, which is four spacings of the lower half of the modes. The modes have Bose–Einstein statistics, and the structure is frozen at every temperature. Anharmonicity, the long free paths of sound waves, any electrons' heat and a film's interfaces are left out.", "known_error": "It usually reads low, and it failed its check on changes. For about 35 chalcogenide glasses and films at room temperature, it gave a median of about 0.75 of the measured value, and 0.6 to 1.15 for eight in ten. Most bulk selenides read about 0.7, as did Ge₂Sb₂Te₅, the best-measured film, while one laboratory's films and two Te-rich glasses mostly read high. It followed the changes among bulk Ge–Ga–Se glasses, but among like tellurides it did worse than assuming none. Other temperatures are unchecked, and many such glasses soften or crystallise below 600 K.", "numerical_tests": "In tests on about ten chalcogenide cells, another k-point moved the value at 300 K by up to 4%, and the recommended 500 eV by about 1% at most. Leaving out the Born charges' forces lowered it by 2 to 6%. VASP's force constants, with our own sum, gave 7% more in one cell. Twice the atoms moved GeSe₂'s by −1 ± 3%.", "cautions": ["Some of these results are doubtful; see the notes after them."], "at_300_k_w_per_m_k": 0.178, "its_standard_error_over_the_cells": 0.004, "by_cell_at_300_k_w_per_m_k": {"1": 0.177, "2": 0.165, "3": 0.192, "4": 0.184, "5": 0.173, "6": 0.178}, "thermal_diffusivity_at_300_k_mm2_per_s": 0.129, "by_temperature_w_per_m_k": {"100 K": 0.157, "150 K": 0.169, "200 K": 0.174, "250 K": 0.177, "300 K": 0.178, "400 K": 0.18, "500 K": 0.18, "600 K": 0.181}, "notes_on_the_results": {"cautions": ["In cell 4, some interpolated modes away from Γ are imaginary, and are left out."]}}, "minimum_thermal_conductivity": {"method": "Cahill and Pohl's formula, for comparison, with the speeds of sound from Voigt's averages of VASP's r²SCAN+rVV10 elastic constants. For those a learned potential proposed how the ions follow a strain.", "known_error": "It reads high. For about 35 chalcogenides, the value at 300 K was a median 1.3 times the measured one, and 1.1 to 2.1 for eight in ten. Such cells' Young's moduli average about 14% under the measured ones, so the speeds are probably a little low.", "longitudinal_and_transverse_speeds_km_per_s": [2.52, 1.4], "at_300_k_w_per_m_k": 0.31, "at_high_temperature_w_per_m_k": 0.32}, "thermodynamics": {"method": "Our harmonic sums over the same r²SCAN+rVV10 modes of our DFT code, at constant volume.", "known_error": "They weren't checked against measurements. They leave out anharmonicity, expansion, the glass transition and the configurational entropy.", "heat_capacity_j_per_g_k": {"100 K": 0.222, "150 K": 0.267, "200 K": 0.29, "250 K": 0.302, "300 K": 0.309, "400 K": 0.316, "500 K": 0.32, "600 K": 0.322}, "vibrational_entropy_at_300_k_j_per_k_and_mole_of_atoms": 39.8, "zero_point_energy_mev_per_atom": 27.7}, "vibrations": {"method": "Our sums over the same harmonic r²SCAN+rVV10 modes and Allen–Feldman diffusivities of our DFT code, with the cells pooled. A participation ratio is 1 where all atoms share a mode's energy equally.", "known_error": "They weren't checked against measurements. In four cells of various glasses, VASP's wavenumbers agreed within about 5 cm⁻¹ (root mean square). So small a cell describes the lowest band poorly, and overstates a localised mode's participation ratio.", "columns": ["per cent of the modes", "their mean diffusivity in mm²/s", "per cent of the conductivity at 300 K", "their mean participation ratio at Γ", "per cent of the infrared intensity at Γ, by the Born charges of every cell"], "by_wavenumber_per_cm": {"0 to 20": [1.6, 0.637, 8.4, 0.31, 0.4], "20 to 40": [7.0, 0.338, 19.3, 0.47, 1.1], "40 to 60": [9.5, 0.244, 18.8, 0.46, 2.1], "60 to 80": [11.2, 0.192, 17.5, 0.47, 2.8], "80 to 100": [10.8, 0.146, 12.8, 0.48, 3.6], "100 to 120": [8.4, 0.117, 7.8, 0.43, 4.4], "120 to 140": [5.5, 0.077, 3.4, 0.33, 3.8], "140 to 160": [3.6, 0.045, 1.3, 0.2, 4.4], "160 to 180": [3.4, 0.03, 0.8, 0.13, 6.6], "180 to 200": [6.5, 0.037, 1.8, 0.18, 10.3], "200 to 220": [6.1, 0.032, 1.5, 0.17, 9.1], "220 to 240": [4.5, 0.027, 0.9, 0.11, 11.5], "240 to 260": [5.1, 0.046, 1.7, 0.18, 14.7], "260 to 280": [5.5, 0.046, 1.8, 0.21, 10.2], "280 to 300": [6.1, 0.034, 1.5, 0.17, 8.0], "300 to 320": [4.5, 0.028, 0.9, 0.12, 6.1], "320 to 340": [0.4, 0.009, 0.0, 0.04, 1.0]}}, "dielectric_response": {"method": "Perturbation theory in r²SCAN+rVV10 by our DFT code, on one shifted k-point, with the ions' part from the harmonic modes at Γ. One soft mode can dominate that part in a cell, so these are medians over every cell.", "known_error": "These weren't checked against measurements, and defect levels in a quenched cell's gap can inflate them. In 99 chalcogenide cells the electronic constant was a median 6% above that of a method in VASP, and the static one 9%. In cell 4, the program warned that the k-points may be too few for this response.", "electronic_dielectric_constant": 8.01, "static_dielectric_constant": 15.7, "mean_born_charges_e": {"Ge": 2.32, "Se": -1.54}}, "run_times": ["r²SCAN+rVV10 relaxation, perturbation theory with a field and Allen–Feldman sums in our DFT code, 6 runs (100 atoms): 907 to 1,141 s each on 16 vCPUs (AMD EPYC)."]}